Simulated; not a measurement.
{"formula": "Rb2Mg3SiAs4", "space_group": "C222", "property": "Bader charges", "method": {"name": "r²SCAN+rVV10, with Bader's analysis of the density", "program": "our DFT code", "known_error": "In our tests on over 100 crystals, our DFT code's and VASP's mean charges of an element differed by 0.01 e in the median, and by about 0.3 e at most, in perchlorates, where our DFT code's match a calculation with all the electrons."}, "notes": ["A Bader charge is not an oxidation state: in a salt it's usually smaller, and in an alloy it also counts how the atoms share the space.", "Our own script averages the atoms' charges, and gives any maximum of the density on a bond between two like atoms of a non-metal or metalloid to those atoms.", "The remaining notes are on the crystal's structure and ground state.", "The gap in r²SCAN+rVV10 is typically 20 to 30% too narrow, by our tests."], "structure": {"cell": {"a": 6.068, "b": 14.427, "c": 6.06}, "sites": [["Rb", "4k", 0.25, 0.25, 0.2513], ["Mg", "2a", 0, 0, 0], ["Mg", "2b", 0, 0.5, 0], ["Mg", "2c", 0.5, 0, 0.5], ["Si", "2d", 0, 0, 0.5], ["As", "8l", 0.2268, 0.1017, 0.7268]], "relaxed_in": "r²SCAN+rVV10", "starting_structure": "a calculated one, made by putting other elements into a structure from the Materials Project or the Crystallography Open Database and relaxing it with the learned potential PET-OMat"}, "values": {"mean_charges_e": {"Rb": 0.79, "Mg": 1.59, "Si": 0.8, "As": -1.79}, "mean_basin_volumes_Å3": {"Rb": 29.4, "Mg": 6.7, "Si": 15.8, "As": 42.6}}, "ground_state": {"method": "r²SCAN+rVV10", "program": "our DFT code", "energy_above_hull_meV_per_atom": 0, "magnetic_order": "none"}, "run_times": {"this_property": ["Our DFT code, r²SCAN+rVV10 single point with Bader charges (10 atoms, 144 k-points): 60 s on 4 vCPUs (Intel Xeon)."]}}